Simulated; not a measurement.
{"material": "amorphous Sr₀.₇Ga₀.₃O₁.₁₅ on Ge", "family": "amorphous insulators on silicon, germanium and other cubic channels", "design": {"channel": "Ge", "host": "Sr", "guest": "Ga", "share": 0.3, "nitrogen": 0}, "what": "one periodic stack of amorphous Sr₀.₇Ga₀.₃O₁.₁₅ and Ge(001), with two interfaces", "formula": "Ga18Sr42Ge88O85", "method": "A stack is periodic, with two abrupt interfaces on Ge(001), and has no native oxide, interlayer, hydrogen or fixed charge. The insulator has just enough extra anions to take the electrons of the faces' cut bonds. The insulator was melted and quenched between the faces by the learned potential PET-MAD, with every mass set to 25 u, under restraints that keep the channel whole, its back bonds free of anions, the anions apart and the film unpolarised. Then r²SCAN relaxed it for up to about eight steps at one k-point, with the channel's inner planes held, and lined up the two sides by the potentials at their atoms. The insulator's edges are medians over 6 cells of the glass alone, which PET-MAD quenched and r²SCAN relaxed. They are from PBE0 with 1/ε∞ of exact exchange, in one snapshot of PET-MAD's zero-point and 300 K vibrations. The channel's edges are HSE06's at r²SCAN's lattice, with the valence edge raised as spin–orbit coupling raises r²SCAN's. The code is our DFT code, but for the channel's lattice and spin–orbit shift and the glass's ε∞, which are VASP's.", "check_against_measurements": {"summary": "This method failed its check, against internal photoemission from one group on 12 channels and photoemission from seven groups on silicon. Between channels, a change in the insulator's conduction edge over the channel's valence edge was 0.68 eV off (root mean square), where 0.5 was allowed and predicting no change gives 0.70. A change of insulator was 0.69 eV off for electrons, against 0.64, and 0.87 for holes, against 0.92. Without silica, both were about twice as far off as predicting no change. Against internal photoemission, the conduction edges of insulators other than silica lay 0.5 eV too low on silicon, on average, and 0.5 eV too high on germanium. Barriers for holes were 0.7 eV too high on average, and Al₂O₃'s and HfO₂'s on silicon 0.9 to 2.3 eV too high. Nine of the alloy channels weren't compared, SiGe among them. The channel's gap, which the barrier for electrons subtracts, is unchecked, as are the density, the permittivity and the bonds.", "properties": {}}, "caveats": ["The potential feels no long-range field, and it sets where the ions near the interface end up, and so the interface's dipole. Melting eight pairs again in r²SCAN moved their mean barriers by up to 0.7 eV, and the standard errors leave that out.", "A stack has a gap if r²SCAN gives it over 0.3 eV at its one k-point. The others are averaged in, and the mean is unsound if they are the majority.", "By our own rule, a cell is partly crystallised if its cations' strongest Bragg peak is over half a perfect crystal's. Glassy ones have 0.15 to 0.4 of it, and some lie between.", "The hybrid's gaps of these glasses can miss those of real films by about 2 eV either way. Silica's is 9.9 eV against a measured 8.9 (Afanas'ev and Stesmans, 2000)."], "this_stack": {"electron_barrier_ev": 1.303, "hole_barrier_ev": 3.076, "r2scan_gap_at_one_k_point_ev": 0.817}, "mean_of_all_stacks": {"electron_barrier_ev": 1.723, "hole_barrier_ev": 2.655, "percent_with_a_gap": 100.0}, "partly_crystallised": false, "strongest_bragg_peak_of_the_cations": 0.16, "mean_atom_of_the_channel_faces": {"bonds_to_insulator_anions": 2.062, "bonds_to_insulator_cations": 0.0, "bonds_along_the_face": 0.0, "share_with_under_four_bonds": 0.0}, "largest_force_left_ev_angstrom": 0.143, "quench_ps": 14.1, "structure_from_learned_potential": {"lattice_angstrom": [[11.361, 0.0, 0.0], [0.0, 11.361, 0.0], [0.0, 0.0, 35.928]], "sites_fractional": [["Ge", 0.0137, 0.0103, 0.3995], ["Ge", 0.2406, 0.225, 0.3984], ["Ge", 0.0435, 0.5129, 0.3989], ["Ge", 0.2445, 0.7363, 0.3914], ["Ge", 0.5374, 0.0125, 0.4033], ["Ge", 0.7404, 0.2362, 0.3997], ["Ge", 0.518, 0.5271, 0.397], ["Ge", 0.754, 0.7204, 0.3939], ["Ge", 0.1394, 0.371, 0.3571], ["Ge", 0.3859, 0.1132, 0.3609], ["Ge", 0.1209, 0.8731, 0.3567], ["Ge", 0.3838, 0.6269, 0.3535], ["Ge", 0.6243, 0.3727, 0.36], ["Ge", 0.876, 0.1241, 0.3587], ["Ge", 0.6379, 0.874, 0.3595], ["Ge", 0.8886, 0.6079, 0.3559], ["Ge", 0.0012, 0.2513, 0.3185], ["Ge", 0.252, 0.9991, 0.3185], ["Ge", 0.9983, 0.7487, 0.3168], ["Ge", 0.2549, 0.5002, 0.3163], ["Ge", 0.4982, 0.2493, 0.3192], ["Ge", 0.7539, 0.0011, 0.3178], ["Ge", 0.5066, 0.7577, 0.3171], ["Ge", 0.7495, 0.4932, 0.3176], ["Ge", 0.125, 0.125, 0.2767], ["Ge", 0.375, 0.375, 0.2767], ["Ge", 0.125, 0.625, 0.2767], ["Ge", 0.375, 0.875, 0.2767], ["Ge", 0.625, 0.125, 0.2767], ["Ge", 0.875, 0.375, 0.2767], ["Ge", 0.625, 0.625, 0.2767], ["Ge", 0.875, 0.875, 0.2767], ["Ge", 0.0, 0.0, 0.2372], ["Ge", 0.25, 0.25, 0.2372], ["Ge", 0.0, 0.5, 0.2372], ["Ge", 0.25, 0.75, 0.2372], ["Ge", 0.5, 0.0, 0.2372], ["Ge", 0.75, 0.25, 0.2372], ["Ge", 0.5, 0.5, 0.2372], ["Ge", 0.75, 0.75, 0.2372], ["Ge", 0.125, 0.375, 0.1976], ["Ge", 0.375, 0.125, 0.1976], ["Ge", 0.125, 0.875, 0.1976], ["Ge", 0.375, 0.625, 0.1976], ["Ge", 0.625, 0.375, 0.1976], ["Ge", 0.875, 0.125, 0.1976], ["Ge", 0.625, 0.875, 0.1976], ["Ge", 0.875, 0.625, 0.1976], ["Ge", 0.0, 0.25, 0.1581], ["Ge", 0.25, 0.0, 0.1581], ["Ge", 0.0, 0.75, 0.1581], ["Ge", 0.25, 0.5, 0.1581], ["Ge", 0.5, 0.25, 0.1581], ["Ge", 0.75, 0.0, 0.1581], ["Ge", 0.5, 0.75, 0.1581], ["Ge", 0.75, 0.5, 0.1581], ["Ge", 0.125, 0.125, 0.1186], ["Ge", 0.375, 0.375, 0.1186], ["Ge", 0.125, 0.625, 0.1186], ["Ge", 0.375, 0.875, 0.1186], ["Ge", 0.625, 0.125, 0.1186], ["Ge", 0.875, 0.375, 0.1186], ["Ge", 0.625, 0.625, 0.1186], ["Ge", 0.875, 0.875, 0.1186], ["Ge", 0.0007, 0.0004, 0.0799], ["Ge", 0.2506, 0.2542, 0.0776], ["Ge", 0.0057, 0.4967, 0.0768], ["Ge", 0.2584, 0.7437, 0.0782], ["Ge", 0.5043, 0.9965, 0.0779], ["Ge", 0.749, 0.2514, 0.0789], ["Ge", 0.4919, 0.5101, 0.0785], ["Ge", 0.7535, 0.7466, 0.0792], ["Ge", 0.1424, 0.3892, 0.0341], ["Ge", 0.3775, 0.124, 0.04], ["Ge", 0.13, 0.8721, 0.0432], ["Ge", 0.3644, 0.6182, 0.0318], ["Ge", 0.6234, 0.3854, 0.043], ["Ge", 0.8783, 0.1275, 0.0411], ["Ge", 0.6311, 0.8681, 0.0389], ["Ge", 0.8806, 0.6262, 0.0385], ["Ge", 0.0212, 0.2373, 0.0029], ["Ge", 0.2347, 0.0096, 0.0032], ["Ge", 0.0016, 0.7642, 0.0015], ["Ge", 0.2733, 0.4726, 0.9739], ["Ge", 0.4902, 0.2702, 0.0042], ["Ge", 0.778, 0.9783, 0.0031], ["Ge", 0.5256, 0.7337, 0.9959], ["Ge", 0.7355, 0.5164, 0.0011], ["O", 0.75, 0.2096, 0.7809], ["O", 0.1934, 0.9333, 0.7806], ["O", 0.38, 0.3541, 0.9786], ["Sr", 0.2334, 0.8252, 0.7241], ["Sr", 0.2608, 0.4777, 0.4656], ["O", 0.056, 0.225, 0.5287], ["Sr", 0.4822, 0.7385, 0.4669], ["O", 0.6789, 0.406, 0.6706], ["O", 0.2949, 0.1817, 0.6768], ["Sr", 0.7879, 0.3145, 0.7189], ["O", 0.2934, 0.4358, 0.5369], ["O", 0.8097, 0.2996, 0.4377], ["O", 0.5859, 0.2575, 0.6105], ["O", 0.6227, 0.6146, 0.9822], ["O", 0.8646, 0.1311, 0.8887], ["O", 0.4167, 0.9206, 0.7196], ["O", 0.7542, 0.7146, 0.6751], ["Sr", 0.2501, 0.4382, 0.871], ["Ga", 0.1083, 0.3356, 0.7939], ["Sr", 0.9847, 0.8826, 0.7785], ["Sr", 0.9182, 0.9476, 0.924], ["Sr", 0.8036, 0.3788, 0.8376], ["O", 0.2417, 0.9772, 0.5171], ["O", 0.4871, 0.217, 0.821], ["O", 0.1029, 0.2513, 0.6257], ["O", 0.8369, 0.5064, 0.5221], ["Ga", 0.5232, 0.1392, 0.5814], ["O", 0.6562, 0.281, 0.8801], ["Sr", 0.4572, 0.4567, 0.5836], ["Ga", 0.9841, 0.1206, 0.8559], ["Sr", 0.5506, 0.8141, 0.757], ["Sr", 0.521, 0.5675, 0.8325], ["O", 0.7671, 0.7576, 0.7579], ["Sr", 0.3306, 0.8827, 0.5701], ["O", 0.0062, 0.7223, 0.8196], ["Sr", 0.4937, 0.0416, 0.9415], ["Sr", 0.4325, 0.0203, 0.6642], ["Sr", 0.5558, 0.1045, 0.7579], ["Sr", 0.1485, 0.8289, 0.4774], ["Sr", 0.2153, 0.6222, 0.6278], ["Sr", 0.4834, 0.304, 0.6816], ["O", 0.7728, 0.4529, 0.9581], ["Sr", 0.0491, 0.5635, 0.7386], ["Sr", 0.9771, 0.8604, 0.6403], ["Sr", 0.8113, 0.8666, 0.4827], ["Sr", 0.0087, 0.2343, 0.4629], ["O", 0.0715, 0.5379, 0.6695], ["Sr", 0.8064, 0.5149, 0.4601], ["O", 0.9008, 0.8828, 0.9886], ["O", 0.1076, 0.4828, 0.8141], ["O", 0.3898, 0.4623, 0.7919], ["O", 0.1031, 0.0196, 0.679], ["Ga", 0.8389, 0.7867, 0.7112], ["O", 0.1189, 0.0807, 0.878], ["O", 0.9768, 0.982, 0.4461], ["Ga", 0.1849, 0.1199, 0.6446], ["Sr", 0.2361, 0.7651, 0.8221], ["O", 0.5849, 0.7308, 0.8699], ["O", 0.8571, 0.3404, 0.6102], ["O", 0.5966, 0.1298, 0.6928], ["Sr", 0.9798, 0.5128, 0.9376], ["Sr", 0.8757, 0.5538, 0.6511], ["O", 0.5624, 0.592, 0.7374], ["O", 0.1812, 0.4139, 0.9377], ["O", 0.1132, 0.59, 0.5636], ["O", 0.9825, 0.2484, 0.818], ["O", 0.2608, 0.0562, 0.6051], ["O", 0.2827, 0.675, 0.4994], ["O", 0.571, 0.2334, 0.9645], ["Sr", 0.7717, 0.2366, 0.939], ["Ga", 0.6421, 0.8127, 0.9131], ["O", 0.4996, 0.9617, 0.4474], ["O", 0.9817, 0.8242, 0.5267], ["O", 0.1053, 0.3376, 0.7437], ["O", 0.9206, 0.0587, 0.61], ["O", 0.8384, 0.5121, 0.7334], ["Ga", 0.3856, 0.3039, 0.7903], ["O", 0.4409, 0.1843, 0.5427], ["O", 0.7971, 0.7908, 0.9082], ["O", 0.1233, 0.1173, 0.9894], ["Ga", 0.0285, 0.7311, 0.5666], ["O", 0.5938, 0.9554, 0.8902], ["O", 0.1159, 0.1309, 0.4094], ["O", 0.6527, 0.5183, 0.6029], ["O", 0.5447, 0.0026, 0.6046], ["O", 0.8377, 0.7313, 0.4343], ["Sr", 0.1987, 0.1915, 0.9304], ["O", 0.2701, 0.2636, 0.4452], ["Ga", 0.5074, 0.87, 0.8531], ["O", 0.1346, 0.8211, 0.5963], ["O", 0.0021, 0.7734, 0.7177], ["Sr", 0.6919, 0.0876, 0.847], ["Ga", 0.9449, 0.2108, 0.6264], ["Sr", 0.2376, 0.2426, 0.5613], ["Ga", 0.4961, 0.2723, 0.8708], ["Sr", 0.2131, 0.128, 0.7408], ["O", 0.0224, 0.4514, 0.4434], ["O", 0.8979, 0.0268, 0.8207], ["O", 0.8923, 0.192, 0.6758], ["O", 0.4479, 0.5195, 0.4397], ["O", 0.1754, 0.6335, 0.8756], ["O", 0.2867, 0.9715, 0.9586], ["O", 0.655, 0.7533, 0.5048], ["O", 0.6372, 0.1289, 0.4173], ["Sr", 0.3745, 0.098, 0.4827], ["Sr", 0.5751, 0.5957, 0.6668], ["O", 0.9082, 0.6975, 0.5996], ["O", 0.9859, 0.0913, 0.7478], ["O", 0.7154, 0.5483, 0.8075], ["Sr", 0.9786, 0.4143, 0.5546], ["O", 0.0629, 0.7135, 0.9598], ["Sr", 0.7219, 0.0575, 0.6459], ["Sr", 0.3005, 0.0664, 0.8414], ["Sr", 0.5407, 0.4584, 0.9367], ["O", 0.6361, 0.6262, 0.4127], ["O", 0.4042, 0.2424, 0.7444], ["O", 0.9187, 0.5282, 0.8722], ["O", 0.5566, 0.946, 0.8106], ["Ga", 0.699, 0.3731, 0.6203], ["Ga", 0.9562, 0.0615, 0.6987], ["Sr", 0.2715, 0.7601, 0.9259], ["O", 0.8428, 0.9463, 0.6929], ["O", 0.3796, 0.4672, 0.647], ["Ga", 0.8951, 0.1472, 0.7852], ["O", 0.1516, 0.6228, 0.4137], ["O", 0.2399, 0.2547, 0.8108], ["O", 0.3569, 0.5771, 0.9484], ["O", 0.4123, 0.7034, 0.7919], ["Ga", 0.4001, 0.5818, 0.7569], ["O", 0.9769, 0.2769, 0.9581], ["Ga", 0.2662, 0.5964, 0.543], ["Sr", 0.2032, 0.386, 0.6831], ["Sr", 0.8039, 0.7061, 0.8461], ["O", 0.3884, 0.1773, 0.8953], ["Ga", 0.0449, 0.5923, 0.8471], ["O", 0.2757, 0.6108, 0.7266], ["Ga", 0.7241, 0.5925, 0.7578], ["Sr", 0.7395, 0.6515, 0.5559], ["O", 0.5239, 0.8076, 0.951], ["O", 0.7375, 0.0262, 0.9587], ["Sr", 0.0575, 0.0166, 0.5542], ["O", 0.3527, 0.8684, 0.8671], ["O", 0.3658, 0.6558, 0.5796], ["O", 0.3018, 0.8105, 0.4291], ["O", 0.4532, 0.4282, 0.877]]}, "structure_after_r2scan": {"lattice_angstrom": [[11.361, 0.0, 0.0], [0.0, 11.361, 0.0], [0.0, 0.0, 35.928]], "sites_fractional": [["Ge", 0.0051, 0.0091, 0.3962], ["Ge", 0.2343, 0.221, 0.3965], ["Ge", 0.0375, 0.5132, 0.3965], ["Ge", 0.2358, 0.7417, 0.3915], ["Ge", 0.5354, 0.0083, 0.4003], ["Ge", 0.733, 0.2331, 0.3965], ["Ge", 0.5095, 0.5247, 0.3951], ["Ge", 0.7461, 0.7181, 0.3927], ["Ge", 0.1375, 0.3717, 0.3561], ["Ge", 0.3818, 0.1112, 0.36], ["Ge", 0.115, 0.872, 0.355], ["Ge", 0.3787, 0.632, 0.3537], ["Ge", 0.6174, 0.3712, 0.3587], ["Ge", 0.8725, 0.1258, 0.3564], ["Ge", 0.636, 0.8724, 0.3576], ["Ge", 0.8822, 0.6083, 0.355], ["Ge", 0.0009, 0.2514, 0.3171], ["Ge", 0.2493, 0.9972, 0.3175], ["Ge", 0.9951, 0.746, 0.3156], ["Ge", 0.2544, 0.5014, 0.3158], ["Ge", 0.4949, 0.2464, 0.3179], ["Ge", 0.7525, 0.0001, 0.3162], ["Ge", 0.5048, 0.7562, 0.3159], ["Ge", 0.7462, 0.4912, 0.3168], ["Ge", 0.125, 0.125, 0.2767], ["Ge", 0.375, 0.375, 0.2767], ["Ge", 0.125, 0.625, 0.2767], ["Ge", 0.375, 0.875, 0.2767], ["Ge", 0.625, 0.125, 0.2767], ["Ge", 0.875, 0.375, 0.2767], ["Ge", 0.625, 0.625, 0.2767], ["Ge", 0.875, 0.875, 0.2767], ["Ge", 0.0, 0.0, 0.2372], ["Ge", 0.25, 0.25, 0.2372], ["Ge", 0.0, 0.5, 0.2372], ["Ge", 0.25, 0.75, 0.2372], ["Ge", 0.5, 0.0, 0.2372], ["Ge", 0.75, 0.25, 0.2372], ["Ge", 0.5, 0.5, 0.2372], ["Ge", 0.75, 0.75, 0.2372], ["Ge", 0.125, 0.375, 0.1976], ["Ge", 0.375, 0.125, 0.1976], ["Ge", 0.125, 0.875, 0.1976], ["Ge", 0.375, 0.625, 0.1976], ["Ge", 0.625, 0.375, 0.1976], ["Ge", 0.875, 0.125, 0.1976], ["Ge", 0.625, 0.875, 0.1976], ["Ge", 0.875, 0.625, 0.1976], ["Ge", 0.0, 0.25, 0.1581], ["Ge", 0.25, 0.0, 0.1581], ["Ge", 0.0, 0.75, 0.1581], ["Ge", 0.25, 0.5, 0.1581], ["Ge", 0.5, 0.25, 0.1581], ["Ge", 0.75, 0.0, 0.1581], ["Ge", 0.5, 0.75, 0.1581], ["Ge", 0.75, 0.5, 0.1581], ["Ge", 0.125, 0.125, 0.1186], ["Ge", 0.375, 0.375, 0.1186], ["Ge", 0.125, 0.625, 0.1186], ["Ge", 0.375, 0.875, 0.1186], ["Ge", 0.625, 0.125, 0.1186], ["Ge", 0.875, 0.375, 0.1186], ["Ge", 0.625, 0.625, 0.1186], ["Ge", 0.875, 0.875, 0.1186], ["Ge", 0.9974, 0.0029, 0.0803], ["Ge", 0.2459, 0.2567, 0.0778], ["Ge", 0.0022, 0.4985, 0.077], ["Ge", 0.2545, 0.7459, 0.0778], ["Ge", 0.5007, 0.9997, 0.0785], ["Ge", 0.745, 0.2546, 0.0794], ["Ge", 0.4893, 0.5126, 0.078], ["Ge", 0.7506, 0.7489, 0.079], ["Ge", 0.1306, 0.3856, 0.0337], ["Ge", 0.3748, 0.1278, 0.04], ["Ge", 0.1262, 0.8763, 0.0428], ["Ge", 0.3609, 0.6231, 0.0304], ["Ge", 0.6182, 0.3859, 0.0419], ["Ge", 0.8701, 0.1281, 0.0417], ["Ge", 0.6243, 0.8713, 0.0393], ["Ge", 0.877, 0.6278, 0.0377], ["Ge", 0.0111, 0.2316, 0.0026], ["Ge", 0.2331, 0.0136, 0.0033], ["Ge", 0.9903, 0.7766, 0.0015], ["Ge", 0.2555, 0.4825, 0.9774], ["Ge", 0.4787, 0.2781, 0.0026], ["Ge", 0.7641, 0.9857, 0.0037], ["Ge", 0.5223, 0.7379, 0.9952], ["Ge", 0.73, 0.5179, 0.0003], ["O", 0.729, 0.2165, 0.779], ["O", 0.1606, 0.9254, 0.7711], ["O", 0.3685, 0.3657, 0.9778], ["Sr", 0.1915, 0.8133, 0.7148], ["Sr", 0.2461, 0.4673, 0.4625], ["O", 0.0217, 0.2172, 0.5227], ["Sr", 0.4569, 0.7307, 0.4643], ["O", 0.6415, 0.4026, 0.6657], ["O", 0.2478, 0.1977, 0.675], ["Sr", 0.7551, 0.3124, 0.7136], ["O", 0.2603, 0.43, 0.5351], ["O", 0.7981, 0.2983, 0.4349], ["O", 0.5314, 0.2649, 0.6043], ["O", 0.6175, 0.6175, 0.9816], ["O", 0.8417, 0.1206, 0.887], ["O", 0.3821, 0.8815, 0.7047], ["O", 0.721, 0.7211, 0.6692], ["Sr", 0.2381, 0.4744, 0.8847], ["Ga", 0.0862, 0.3365, 0.797], ["Sr", 0.955, 0.882, 0.772], ["Sr", 0.9005, 0.9451, 0.9241], ["Sr", 0.7759, 0.3823, 0.8337], ["O", 0.1976, 0.968, 0.5142], ["O", 0.4596, 0.2263, 0.8195], ["O", 0.0594, 0.2341, 0.6126], ["O", 0.8102, 0.5024, 0.5181], ["Ga", 0.4828, 0.1316, 0.5782], ["O", 0.6369, 0.2785, 0.8769], ["Sr", 0.4173, 0.4638, 0.5827], ["Ga", 0.9605, 0.1157, 0.8538], ["Sr", 0.5123, 0.8204, 0.7515], ["Sr", 0.4944, 0.5699, 0.8291], ["O", 0.7304, 0.759, 0.7537], ["Sr", 0.2914, 0.8835, 0.5675], ["O", 0.9882, 0.6969, 0.8063], ["Sr", 0.4822, 0.0503, 0.9406], ["Sr", 0.3932, 0.0265, 0.6609], ["Sr", 0.5399, 0.1213, 0.7585], ["Sr", 0.1071, 0.8149, 0.4737], ["Sr", 0.1681, 0.6193, 0.6221], ["Sr", 0.4486, 0.3032, 0.677], ["O", 0.7692, 0.4585, 0.9568], ["Sr", 0.0, 0.5704, 0.7375], ["Sr", 0.934, 0.8592, 0.6354], ["Sr", 0.7681, 0.8743, 0.4782], ["Sr", 0.9906, 0.2269, 0.4575], ["O", 0.0368, 0.5357, 0.6681], ["Sr", 0.7959, 0.5111, 0.4559], ["O", 0.8837, 0.8886, 0.9893], ["O", 0.1033, 0.4563, 0.8298], ["O", 0.3621, 0.4627, 0.7891], ["O", 0.068, 0.0202, 0.6729], ["Ga", 0.8004, 0.7889, 0.7069], ["O", 0.0963, 0.0782, 0.8761], ["O", 0.9602, 0.982, 0.4421], ["Ga", 0.15, 0.1287, 0.6405], ["Sr", 0.2067, 0.7752, 0.8177], ["O", 0.5643, 0.7354, 0.8654], ["O", 0.8124, 0.3307, 0.6044], ["O", 0.5656, 0.1322, 0.6924], ["Sr", 0.9538, 0.5563, 0.9319], ["Sr", 0.8382, 0.5505, 0.6481], ["O", 0.5251, 0.5966, 0.7342], ["O", 0.1479, 0.4263, 0.9443], ["O", 0.0758, 0.5884, 0.5578], ["O", 0.9562, 0.2461, 0.8177], ["O", 0.2467, 0.0611, 0.6057], ["O", 0.253, 0.6643, 0.4943], ["O", 0.5567, 0.2442, 0.9619], ["Sr", 0.7597, 0.2392, 0.937], ["Ga", 0.623, 0.8137, 0.9093], ["O", 0.4996, 0.9496, 0.4436], ["O", 0.9389, 0.8204, 0.5228], ["O", 0.0633, 0.3575, 0.7477], ["O", 0.8707, 0.0492, 0.6048], ["O", 0.795, 0.5153, 0.7266], ["Ga", 0.3553, 0.305, 0.7873], ["O", 0.4054, 0.1458, 0.5363], ["O", 0.7784, 0.7906, 0.9036], ["O", 0.1226, 0.1198, 0.9907], ["Ga", 0.9902, 0.7283, 0.562], ["O", 0.5697, 0.9568, 0.8877], ["O", 0.1115, 0.1247, 0.4067], ["O", 0.6169, 0.5187, 0.599], ["O", 0.5146, 0.0036, 0.6048], ["O", 0.8236, 0.7325, 0.4342], ["Sr", 0.1704, 0.1968, 0.9296], ["O", 0.2625, 0.2547, 0.4435], ["Ga", 0.4834, 0.8733, 0.8497], ["O", 0.093, 0.8225, 0.5917], ["O", 0.9634, 0.7729, 0.7117], ["Sr", 0.6722, 0.0872, 0.8456], ["Ga", 0.9022, 0.2015, 0.6197], ["Sr", 0.2084, 0.2265, 0.553], ["Ga", 0.4755, 0.2807, 0.8693], ["Sr", 0.1786, 0.1299, 0.7389], ["O", 0.0132, 0.4494, 0.4405], ["O", 0.876, 0.0244, 0.8169], ["O", 0.8606, 0.1909, 0.6704], ["O", 0.4358, 0.5157, 0.4374], ["O", 0.1312, 0.6574, 0.8761], ["O", 0.2803, 0.9764, 0.9581], ["O", 0.6221, 0.7569, 0.5029], ["O", 0.638, 0.1201, 0.4145], ["Sr", 0.3422, 0.0656, 0.4753], ["Sr", 0.5377, 0.6007, 0.6633], ["O", 0.8764, 0.6889, 0.5965], ["O", 0.9564, 0.0959, 0.7434], ["O", 0.6865, 0.5507, 0.803], ["Sr", 0.9477, 0.4039, 0.5508], ["O", 0.0438, 0.7424, 0.9568], ["Sr", 0.6848, 0.0485, 0.6446], ["Sr", 0.284, 0.0762, 0.8426], ["Sr", 0.525, 0.4668, 0.9373], ["O", 0.6281, 0.6227, 0.4105], ["O", 0.3791, 0.2454, 0.7411], ["O", 0.8842, 0.5418, 0.8668], ["O", 0.5265, 0.953, 0.8071], ["Ga", 0.6571, 0.3703, 0.6152], ["Ga", 0.9252, 0.0631, 0.6942], ["Sr", 0.2511, 0.7772, 0.925], ["O", 0.8083, 0.95, 0.6918], ["O", 0.3487, 0.4812, 0.6472], ["Ga", 0.8732, 0.1503, 0.7828], ["O", 0.1425, 0.625, 0.4118], ["O", 0.2124, 0.2349, 0.802], ["O", 0.3279, 0.5787, 0.9439], ["O", 0.3829, 0.7069, 0.7897], ["Ga", 0.3659, 0.5851, 0.7552], ["O", 0.9637, 0.2455, 0.9567], ["Ga", 0.2298, 0.5923, 0.5384], ["Sr", 0.1858, 0.4116, 0.6905], ["Sr", 0.7796, 0.711, 0.8391], ["O", 0.3677, 0.1875, 0.8948], ["Ga", 0.0217, 0.5898, 0.8437], ["O", 0.2345, 0.6032, 0.7273], ["Ga", 0.685, 0.5943, 0.7532], ["Sr", 0.7101, 0.6467, 0.5513], ["O", 0.5145, 0.8069, 0.9495], ["O", 0.7198, 0.0302, 0.9591], ["Sr", 0.0108, 0.013, 0.5481], ["O", 0.3289, 0.872, 0.8636], ["O", 0.3218, 0.6574, 0.5761], ["O", 0.2784, 0.8229, 0.4301], ["O", 0.4406, 0.4373, 0.8771]]}, "definitions": "The barrier for holes is the channel's valence edge less the insulator's, and that for electrons is the insulator's conduction edge less the channel's. By our own rule, the glass's valence edge passes over one filled level for every 20 anions, which in oxides usually puts it 0.2 to 0.7 eV under the highest, and with nitrogen can put it further. Its conduction edge passes over up to as many empty levels that are spread over fewer than ten atoms.", "run_times": ["r²SCAN and HSE06 on the channel's crystal in our DFT code (8 atoms): 44 s on 16 vCPUs (Intel Xeon).", "melt, quench and vibrations of the glass with PET-MAD, 6 runs (101 atoms): 929 to 975 s each on 4 vCPUs (Intel Xeon).", "r²SCAN relaxation of the glass in our DFT code, 6 runs (101 atoms): 271 to 948 s each on 16 vCPUs (Intel Xeon).", "levels of the glass in our DFT code, once with HSE06 and twice with dielectric-dependent PBE0, 6 runs (101 atoms): 390 to 1,043 s each on 16 vCPUs (Intel Xeon).", "melt and quench of the insulator on the channel with PET-MAD, 10 runs (233 atoms): 810 to 2,174 s each on 16 vCPUs (AMD EPYC).", "r²SCAN relaxation of the stack in our DFT code, 10 runs (233 atoms): 256 to 824 s each on 16 vCPUs (AMD EPYC, Intel Xeon)."]}